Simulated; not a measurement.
{"formula": "C15H15F3N4O2", "space_group": "P-1", "property": "relaxed structure and formation energy", "method": {"name": "r²SCAN+rVV10", "program": "dft", "known_error": "On molecular and organic crystals with hydrogen in our tests, none with a Hubbard U, it put 14 formation energies 0.1 eV per atom below their measured enthalpies, and made volumes 5% too small, on average. Its competing phases and elements may have used any of our builds. Put on one zero, their energies agreed within 0.13 meV per atom in nine of ten, but about one magnetic run in fifty ended in another state."}, "notes": ["The hull is built from a list of measured and predicted phases of these elements, in the same method. Most of those were relaxed by a learned potential and then loosely by DFT, which in a few left the potential's cell as it was.", "The formation energy leaves out zero-point energy, which matters with so much hydrogen, and in our tests those of compounds rich in N–H bonds lay 0.06 to 0.19 eV per atom below their measured enthalpies.", "The cohesive energy is relative to free atoms, and not to free molecules.", "An organic compound can lie far above the hull and still keep, since its bonds change only over high barriers.", "The groups are judged by their atoms' distances, and leave out bonds to metals.", "A label such as C1 counts that element's sites, in the structure's order.", "The formation energy is relative to graphite, H₂ molecules, O₂ molecules, N₂ molecules and F₂ molecules.", "Our list of phases has no other structure of this formula, so none was compared.", "In a crystal of molecules, the gap in r²SCAN+rVV10 was typically 35 to 45% narrower than by G₀W₀ in our tests."], "structure": {"cell": {"a": 8.174, "b": 9.232, "c": 10.57, "alpha": 84.19, "beta": 86.79, "gamma": 66.23}, "sites": [["C", "2i", 0.0228, 0.1372, 0.3916], ["C", "2i", 0.0314, 0.0332, 0.2977], ["C", "2i", 0.0617, 0.0846, 0.8412], ["C", "2i", 0.0871, 0.2689, 0.5356], ["C", "2i", 0.1238, 0.8483, 0.1565], ["C", "2i", 0.1764, 0.5692, 0.8716], ["C", "2i", 0.1635, 0.1525, 0.4501], ["C", "2i", 0.1766, 0.3267, 0.6174], ["C", "2i", 0.1893, 0.1183, 0.9151], ["C", "2i", 0.1826, 0.9223, 0.2431], ["C", "2i", 0.2192, 0.463, 0.7672], ["C", "2i", 0.3583, 0.2922, 0.6189], ["C", "2i", 0.3844, 0.3783, 0.7126], ["C", "2i", 0.3874, 0.262, 0.1699], ["C", "2i", 0.4164, 0.3389, 0.2859], ["H", "2i", 0.1152, 0.5269, 0.9536], ["H", "2i", 0.0395, 0.5238, 0.2721], ["H", "2i", 0.1149, 0.2142, 0.9743], ["H", "2i", 0.269, 0.0151, 0.978], ["H", "2i", 0.1914, 0.5952, 0.423], ["H", "2i", 0.0849, 0.6906, 0.8421], ["H", "2i", 0.206, 0.7564, 0.0972], ["H", "2i", 0.2995, 0.5724, 0.903], ["H", "2i", 0.2449, 0.9049, 0.7321], ["H", "2i", 0.2606, 0.7283, 0.5853], ["H", "2i", 0.3041, 0.0849, 0.4342], ["H", "2i", 0.281, 0.1537, 0.8535], ["H", "2i", 0.3188, 0.8998, 0.2634], ["H", "2i", 0.4579, 0.2177, 0.5557], ["H", "2i", 0.5091, 0.3808, 0.7382], ["O", "2i", 0.293, 0.4665, 0.3097], ["O", "2i", 0.4368, 0.7366, 0.6617], ["N", "2i", 0.0943, 0.4314, 0.7082], ["N", "2i", 0.0917, 0.6792, 0.4726], ["N", "2i", 0.1156, 0.9734, 0.7551], ["N", "2i", 0.1307, 0.7595, 0.5584], ["F", "2i", 0.2148, 0.3182, 0.1388], ["F", "2i", 0.4462, 0.1037, 0.1913], ["F", "2i", 0.522, 0.7076, 0.933]], "relaxed_in": "r²SCAN+rVV10", "before_relaxation": {"source": "a measured one from the Crystallography Open Database", "space_group": "P-1", "cell": {"a": 8.307, "b": 9.278, "c": 10.96, "alpha": 85.9, "beta": 87.73, "gamma": 65.63}, "sites": [["C", "2i", 0.0221, 0.1324, 0.393], ["C", "2i", 0.0343, 0.0264, 0.3], ["C", "2i", 0.0524, 0.0925, 0.8385], ["C", "2i", 0.0815, 0.2667, 0.5336], ["C", "2i", 0.1297, 0.8436, 0.1597], ["C", "2i", 0.156, 0.5766, 0.8622], ["C", "2i", 0.1592, 0.1485, 0.4515], ["C", "2i", 0.1682, 0.3276, 0.6141], ["C", "2i", 0.178, 0.1266, 0.9124], ["C", "2i", 0.1842, 0.9187, 0.2462], ["C", "2i", 0.2051, 0.468, 0.7605], ["C", "2i", 0.3458, 0.2949, 0.6173], ["C", "2i", 0.3682, 0.3836, 0.7089], ["C", "2i", 0.3987, 0.2727, 0.171], ["C", "2i", 0.4234, 0.3366, 0.292], ["H", "2i", 0.0282, 0.618, 0.8769], ["H", "2i", 0.0306, 0.5266, 0.2818], ["H", "2i", 0.1568, 0.2384, 0.8982], ["H", "2i", 0.1602, 0.104, 0.9994], ["H", "2i", 0.1739, 0.6056, 0.4341], ["H", "2i", 0.1895, 0.6649, 0.8402], ["H", "2i", 0.205, 0.7632, 0.1091], ["H", "2i", 0.218, 0.5186, 0.9365], ["H", "2i", 0.2205, 0.9252, 0.7339], ["H", "2i", 0.237, 0.7503, 0.5814], ["H", "2i", 0.2822, 0.09, 0.4379], ["H", "2i", 0.2996, 0.0596, 0.8882], ["H", "2i", 0.3027, 0.8988, 0.2642], ["H", "2i", 0.4362, 0.2255, 0.5669], ["H", "2i", 0.4769, 0.3849, 0.7313], ["O", "2i", 0.3007, 0.4599, 0.322], ["O", "2i", 0.4333, 0.7454, 0.6576], ["N", "2i", 0.0836, 0.4338, 0.7021], ["N", "2i", 0.0947, 0.681, 0.4759], ["N", "2i", 0.1092, 0.9822, 0.7527], ["N", "2i", 0.1306, 0.7632, 0.5604], ["F", "2i", 0.2366, 0.3446, 0.1289], ["F", "2i", 0.4329, 0.1189, 0.1849], ["F", "2i", 0.4919, 0.7143, 0.9149]]}}, "values": {"formation_energy_eV_per_atom": -0.338, "energy_above_hull_meV_per_atom": 266, "cohesive_energy_eV_per_atom": 4.91, "band_gap_eV": 2.69, "gap_is_direct": false, "least_direct_gap_eV": 2.71, "density_g_per_cm3": 1.56, "volume_Å3_per_atom": 9.31, "magnetic_order": "none", "covalent_groups_of_non_metals_per_formula_unit": {"C13H15N4": 1, "C2F3O2": 1}, "dimensions_of_bonding": 0, "is_polar": false, "nearest_neighbours_Å": {"H–N": 1.02, "C–H": 1.08, "C–O": 1.24, "C–F": 1.34, "C–N": 1.35}, "neighbours": {"C1, C2, C3, C4, C8 and C11": "1 N at 1.35 to 1.38 Å and 2 C at 1.39 to 1.48 Å", "C5, C7, C10, C12 and C13": "1 H at 1.08 Å and 2 C at 1.39 to 1.41 Å (C–C–C 107 to 108°)", "C6 and C9": "3 H at 1.09 Å and 1 C at 1.48 Å", "C14": "3 F (2 at 1.34 and 1 at 1.35 Å) and 1 C at 1.55 Å", "C15": "2 O at 1.24 and 1.25 Å (130° apart) and 1 C at 1.55 Å", "H1, H3, H4, H6, H7, H8, H11, H12, H13, H14 and H15": "1 C at 1.08 to 1.09 Å", "H2 and H9": "1 N at 1.02 Å, facing 1 O at 1.89 to 1.97 Å (N–H···O 155 to 158°)", "H5 and H10": "1 N at 1.03 Å, facing 1 O at 1.71 to 1.72 Å (N–H···O 159 to 160°)", "O1 and O2": "1 C at 1.24 to 1.25 Å", "N1 and N3": "1 H at 1.02 Å and 2 C at 1.36 to 1.38 Å (C–N–C 110°)", "N2 and N4": "1 H at 1.03 Å, 1 C at 1.35 Å and 1 N at 1.35 Å (C–N–N 109°)", "F1, F2 and F3": "1 C at 1.34 to 1.35 Å"}, "lowest_mixture_of_other_formulas": [{"formula": "NH4F", "space_group": "P-43m", "share_of_atoms": 0.462, "formation_energy_eV_per_atom": -0.962, "structure_is_from": "our own calculations"}, {"formula": "C", "share_of_atoms": 0.359}, {"formula": "NH4HCO3", "space_group": "Pccn", "share_of_atoms": 0.128, "formation_energy_eV_per_atom": -0.965, "structure_is_from": "the Materials Project"}, {"formula": "C3H3O3N3", "space_group": "C2/c", "share_of_atoms": 0.051, "formation_energy_eV_per_atom": -0.711, "structure_is_from": "the Materials Project"}], "energy_above_that_mixture_meV_per_atom": 266}, "measured": ["The calculation began from the structure of COD 7101772 (Maeda et al., Chemical communications (Cambridge, England), 2007, doi:10.1039/b615787d)."], "notes_on_the_results": {"notes": ["DFT reaches this structure both by itself and after a learned potential has taken the relaxation's first steps. No distortion of lower symmetry was looked for, except any that an order of spins or orbitals brings, so the crystal may be unstable against one.", "Its volume ends 5% smaller than in the measured structure from which it began. The calculation leaves out thermal and zero-point expansion.", "The strongest bonds, judged by their lengths, form separate C₁₃H₁₅N₄ and C₂O₂F₃ groups, and the shortest contact between those is H–O at 1.71 Å. Between atoms other than H it is O–N at 2.70 Å.", "The NH₄F in the mixture lies 11 meV per atom below a measured form, which is in space group P6_3mc (COD 2107259).", "No moments survive from a start with parallel spins.", "The band gap is indirect, from the zone-boundary point k = (0, 0.5, 0.5) to Γ. The least direct gap lies at the zone-boundary point k = (0, 0.5, 0.5). Here k is in the reciprocal axes of the conventional cell."]}, "run_times": {"relaxation_and_ground_state": ["The learned potential PET-MAD, first guess at the structure, which DFT may not use (78 atoms): 91 s on 4 vCPUs (AMD EPYC).", "r²SCAN+rVV10 single point, 2 runs (78 atoms, spin-polarised): 15 s (12 k-points) and 60 s (18 k-points) on 16 vCPUs.", "r²SCAN+rVV10 relaxation, 4 runs (78 atoms): from 30 s (18 k-points, 2 steps) to 82 s (8 k-points, 18 steps) on 16 vCPUs, summing to 3.2 min.", "r²SCAN+rVV10 single point with band energies, 3 runs (78 atoms, 18 k-points): from 29 s (bands at 65 k-points) to 43 s (bands at 29 k-points) on 16 vCPUs, summing to 1.8 min.", "Together these used 1.8 vCPU-hours."]}}